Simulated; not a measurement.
{"material": "amorphous Fe₈₅P₁₀Co₅", "nominal_atomic_percent": {"Co": 5.0, "Fe": 85.0, "P": 10.0}, "how_its_cells_were_made": "The learned potential PET-OMat-S 1.0 cooled 4 melts of about 100 atoms (starting temperature 1600 to 1700 K) at 17 to 19 K/ps, with its pressure corrected to DFT's, to 45% of their starting temperature, and then to 300 K in a few ps. VASP, in r²SCAN at one k-point, with collinear spin from a ferromagnetic start, then relaxed each glass's atoms and volume at 0 K. So fast a quench leaves more disorder than a real glass has, and the composition may really crystallise or unmix.", "cell": "Number 1 of 4. One cell's values scatter about the glass's.", "atoms_in_the_cell": {"Co": 5, "Fe": 88, "P": 11}, "structure": {"method": "A learned potential's quench, relaxed in r²SCAN by VASP.", "cubic_cell_side_angstrom": 10.743, "positions_angstrom": {"Co": [[2.1, 6.37, 0.1], [7.26, 0.63, 6.63], [2.06, 9.26, 5.23], [0.57, 2.04, 5.96], [9.35, 5.24, 2.92]], "Fe": [[1.55, 5.0, 2.25], [4.4, 1.29, 4.09], [1.48, 3.55, 10.61], [8.17, 5.13, 0.51], [3.53, 0.51, 1.75], [7.56, 9.46, 1.52], [10.01, 3.38, 1.59], [4.86, 6.94, 7.39], [7.33, 2.59, 0.07], [1.1, 4.29, 6.35], [2.47, 7.28, 3.76], [10.28, 1.53, 0.03], [9.03, 1.83, 5.87], [2.81, 2.66, 5.59], [6.34, 9.4, 10.03], [10.4, 6.23, 6.78], [9.47, 4.01, 7.54], [7.74, 5.89, 6.86], [2.02, 0.86, 4.11], [4.81, 4.96, 2.94], [6.77, 8.56, 3.74], [4.96, 3.58, 4.89], [0.36, 8.24, 0.64], [3.07, 2.98, 3.0], [8.85, 7.32, 1.66], [4.13, 2.32, 10.68], [2.85, 8.43, 1.32], [9.45, 8.98, 3.32], [9.87, 10.22, 1.31], [6.74, 2.02, 4.37], [3.48, 4.87, 7.07], [3.99, 10.27, 10.2], [9.57, 4.5, 5.28], [0.3, 7.33, 9.06], [1.93, 1.06, 9.73], [7.26, 4.62, 4.58], [2.65, 2.93, 8.23], [9.92, 0.27, 7.47], [8.82, 8.39, 10.16], [6.75, 7.17, 0.17], [1.2, 9.57, 2.96], [6.83, 6.3, 2.53], [5.76, 4.47, 0.45], [3.07, 8.86, 7.49], [8.55, 6.93, 4.65], [8.72, 9.48, 5.71], [0.77, 3.32, 3.88], [7.36, 3.83, 2.33], [8.05, 1.35, 1.92], [10.42, 1.06, 3.1], [5.7, 6.35, 4.92], [0.98, 4.97, 8.69], [5.32, 9.68, 7.68], [2.88, 4.94, 4.62], [9.77, 3.75, 9.94], [0.3, 2.34, 8.38], [4.32, 8.24, 5.42], [5.19, 8.96, 1.42], [8.92, 6.07, 9.08], [5.38, 2.48, 2.13], [4.45, 6.45, 0.98], [6.78, 8.23, 6.25], [2.09, 6.81, 6.26], [5.91, 0.59, 0.65], [0.01, 10.53, 5.15], [0.14, 7.99, 5.01], [1.42, 1.85, 1.63], [8.24, 0.2, 10.38], [4.44, 7.82, 9.7], [0.3, 7.13, 2.67], [2.08, 8.88, 9.64], [6.04, 5.62, 9.09], [9.08, 7.99, 7.5], [0.54, 8.97, 7.22], [5.02, 1.7, 6.58], [1.87, 0.4, 7.2], [8.95, 2.81, 3.74], [7.89, 9.88, 8.23], [10.61, 9.99, 9.52], [8.2, 0.17, 3.95], [3.67, 4.94, 9.59], [8.52, 1.86, 8.6], [6.2, 0.98, 9.02], [5.91, 10.32, 5.14], [5.32, 3.24, 8.64], [10.57, 5.76, 0.39], [7.15, 3.12, 6.81], [3.89, 9.63, 3.52]], "P": [[6.02, 0.1, 2.85], [3.98, 1.16, 8.62], [0.67, 5.72, 4.47], [3.49, 4.29, 1.08], [5.68, 4.86, 6.64], [7.64, 4.03, 9.06], [2.64, 6.77, 8.54], [1.48, 10.33, 0.67], [4.7, 7.42, 3.09], [3.72, 10.58, 5.79], [6.92, 7.69, 8.54]]}}, "density": {"method": "The volume that VASP's r²SCAN gave after the learned potential's quench.", "known_error": "Against 31 measured amorphous metals it was 3% high on average, and its root-mean-square error in a change was 9%.", "g_per_cm3": 7.43}}